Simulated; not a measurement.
{"formula": "KSmP4O12", "space_group": "C2/c", "property": "surface energy and band edges", "of": {"face": "(0 1 0)", "termination": "2 O, with 2 O at 0.68 Å beneath it as cut"}, "method": {"name": "r²SCAN on a slab, with HSE06 for the band edges that are marked so", "program": "our DFT code", "known_error": "In our tests on ten faces, ionisation energies were on average 0.4 eV off in HSE06 and 0.8 in r²SCAN, and up to 1.1 and 1.7 too low (MgO), and seven faces' affinities 0.3 and 0.4 eV off on average, and up to 0.9 and 1.2; the surface energy is untested."}, "notes": ["The band edges are the crystal's own, and leave out the face's states in the gap.", "The cut isn't flat, but goes round some atoms.", "The cut breaks 10.3 K–O (2.93 Å) and 5.1 Sm–O (2.39 Å) bonds per nm², for the two new faces together.", "The band edges leave out the 4f levels of Sm, which may really lie in the gap and set the ionisation energy or the affinity.", "The slab is bare and stoichiometric. A learned potential (PET-OMat) chose its cut and starting positions, from which r²SCAN relaxed it, with its middle held. A reconstruction may have been missed.", "The remaining notes are on the crystal's structure and ground state.", "Sm is calculated as trivalent, with its 4f electrons held in the core, so their moment and levels are left out. Its PAW file is pslibrary's, regenerated with an added f projector that was set by agreement with VASP.", "Sm's empty 4f level may really lie below the conduction band, and narrow the gap.", "The gap in r²SCAN is usually too narrow, unless a real 4f level lies inside it."], "caution": "Some of these results are doubtful; see the notes after them.", "structure": {"cell": {"a": 7.866, "b": 12.402, "c": 10.566, "beta": 110.7}, "sites": [["K", "4e", 0, 0.1838, 0.25], ["Sm", "4e", 0, 0.8804, 0.25], ["P", "8f", 0.0422, 0.3287, 0.9996], ["P", "8f", 0.2172, 0.4772, 0.4402], ["O", "8f", 0.0595, 0.2437, 0.5974], ["O", "8f", 0.0691, 0.4278, 0.9132], ["O", "8f", 0.0932, 0.3728, 0.4281], ["O", "8f", 0.151, 0.0135, 0.4184], ["O", "8f", 0.2112, 0.2988, 0.1133], ["O", "8f", 0.2192, 0.0259, 0.6757]], "relaxed_in": "r²SCAN", "starting_structure": "a measured one from the Crystallography Open Database", "slab": {"atoms": 108, "thickness_A": 18.6, "surface_cell": {"a": 7.87, "b": 10.57, "gamma": 110.7}}}, "values": {"surface_energy_J_per_m2": 0.51, "ionisation_energy_eV": 7.89, "electron_affinity_eV": 1.61, "ionisation_energy_hse06_eV": 8.76, "electron_affinity_hse06_eV": 1.31, "gap_at_face_eV": 5.73, "filled_surface_states_above_valence_top_eV": 0.23, "empty_surface_states_below_conduction_bottom_eV": 0.32, "tensile_surface_stress_averaged_over_directions_N_per_m": 0.8, "outer_atoms_move_out_from_slab_middle_A": {"O": 0.03}}, "ground_state": {"method": "r²SCAN", "program": "our DFT code", "energy_above_hull_meV_per_atom": 0, "magnetic_order_without_4f_moments": "none"}, "notes_on_the_results": {"notes": ["The gap is wider than any in our tests, so the band edges may be off by more than in those.", "The surface stress isn't converged with thickness: a thinner slab gives 1.1 N/m."]}, "run_times": {"this_property": ["The learned potential PET-OMat, first guess at the structure, which DFT may not use (36 atoms): 15 s on 4 vCPUs (AMD EPYC).", "The learned potential PET-OMat, screening and relaxations of candidate slabs, 4 runs: from 3.6 min (at most 128 atoms, 1 face) to 23 min (at most 128 atoms, 12 faces) on 16 vCPUs (AMD EPYC), summing to 43 min.", "Our DFT code, r²SCAN relaxation in a fixed cell, 5 runs (6 k-points, cell with vacuum): from 33 s (72 atoms, 9 steps) to 91 s (108 atoms, 10 steps) on 16 vCPUs (AMD EPYC), summing to 5.2 min.", "Our DFT code, r²SCAN single point, 8 runs: from 9 s (72 atoms, 4 k-points, cell with vacuum) to 36 s (108 atoms, 6 k-points, cell with vacuum) on 16 vCPUs, summing to 2.6 min.", "Our DFT code, r²SCAN single point, 2 runs (36 atoms, 24 k-points): 14 to 17 s each on 4 vCPUs (AMD EPYC).", "Our DFT code, r²SCAN single point with band energies, 2 runs (108 atoms, 6 k-points, bands at 17 k-points, cell with vacuum): 58 to 68 s each on 16 vCPUs (AMD EPYC).", "Our DFT code, r²SCAN single point with band energies, 2 runs (36 atoms, bands at 1 k-point): 8 s (12 k-points) and 25 s (18 k-points) on 4 vCPUs.", "Our DFT code, HSE06 single point with band energies (36 atoms, 12 k-points, bands at 1 k-point): 3.5 min on 16 vCPUs (AMD EPYC).", "Our DFT code, HSE06 single point, 2 runs (72 atoms, 4 k-points, cell with vacuum): 34 to 94 min each on 16 vCPUs.", "Together these used 49 vCPU-hours.", "These runs were for 3 cuts of its faces together."]}}